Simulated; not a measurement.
{"film": "amorphous Ga₂O₃", "atoms_in_a_cell": {"Ga": 72, "O": 108}, "method": "Plane-wave PAW calculations in our DFT code, on periodic amorphous cells of about 72 metal atoms, which a learned potential quenched and r²SCAN relaxed. The other methods are single points there, and the nuclei are at rest. DD-PBE0 has 1/ε∞ of exact exchange, and HISS is a double range-separated hybrid. DD-RSH-CAM has Thomas and Fermi's range here, counting the d shells, which isn't fitted to ε(q) as the published method's is. In the gaps that share is 0.307 and that range 1.3 Å⁻¹, while for ε∞ DD-PBE0's share is 1.11 over r²SCAN's ε∞ of the cell. The structures are from the one k-point (¼, ¼, ¼), and the levels and masses from a 2×2×2 mesh that includes Γ. Permittivities are by perturbation theory, with the field on a shifted 2×2×2 mesh. The middle of the smooth cutoff is at 540 eV, or 510 in the hybrids and 570 in TASK, and the ageing's trials were at 330.", "film's_making": "The film is modelled by 8 cubic, periodic and stoichiometric cells of 180 atoms, with no surface and no hydrogen of their own. A learned potential cooled each from a melt, at 10 K/ps from 1,900 to 700 K, at no pressure. r²SCAN relaxed the cells to zero pressure, though a cube keeps a shear stress of about 1 GPa, and aged them: it put a vacancy (neutral, and +2) or a proton at each O, or a hydride beside each metal atom, relaxed, undid that and relaxed again, and kept any form that was over 0.04 eV lower with no O–O or metal–metal bond. A wider search can still find lower ones. A sputtered or ALD film isn't made so, and its structure may differ.", "definitions": "The gap is from the highest filled level to the lowest empty one. The former is a localised tail state, so it isn't a Tauc gap. An edge's zero is the electrostatic potential within 0.5 Å of the O nuclei, less the free atom's, as a mean. It depends on the PAW datasets, so only changes between films in one method mean anything. Those aren't band offsets, since the zero moves with O's neighbours, as a core level does. The mass is the mean of three at the conduction band's minimum, with no carriers. The ions' part is harmonic and at fixed strain, and one soft mode can raise it greatly, so a film's is its cells' median. A metal atom is bonded to each O within 2.65 Å for In, 2.4 for Ga and 2.5 for Zn. The number of atoms that a state is spread over is the inverse of the sum of their shares' squares. Bragg strength is the mean of the three largest |⟨exp(ik·r)⟩|², and crystal-like atoms are counted by Steinhardt's q₆, each for the more ordered of the cations and the anions. A cell that passed 0.35 or 25% was dropped.", "known_errors": "In one cell of InGaZnO₄, Γ alone gave gaps within 0.05 eV (1.1%) of this mesh's in r²SCAN, TASK, HSE06, PBE0, DD-RSH-CAM and G₀W₀, and finer meshes raised r²SCAN's ε∞ by 0.4%. G₀W₀'s gap there, at Γ, was 21% wider from HSE06 than from r²SCAN. Before any ageing, eight cells of InGaZnO₄ that were three times as large had mean gaps at Γ 11 ± 4% narrower in r²SCAN and 7 ± 2% in HSE06 than eight of this size (with standard errors). So the gap isn't converged in size, probably since a larger cell holds a deeper tail state. In r²SCAN those cells were 1.3 ± 0.8% denser, and their mean bonds 0.1 to 0.2% longer. For ten cells drawn at random across the films, r²SCAN in VASP (at 600 eV, with its own PAW datasets) gave gaps at Γ 1.2 to 2.7% narrower than our DFT code's, and pressures of 0.8 to 1.1 GPa, which our DFT code's stiffnesses turn into 0.8 to 1.2% more volume. With harder datasets, at 750 eV and Γ alone, one of them had −0.6 GPa.", "lab_check": "Against measured films, r²SCAN's densities of InGaZnO₄, In₂O₃ and Ga₂O₃ were 2.3% off and the peaks of six bond lengths 0.9% (root mean squares), within our bars of 5 and 2%. Ten measured gaps, of eight compositions from In:Ga:Zn 1:0:1 to Ga₂O₃, were compared with the nearest of ours. On average HSE06's were 21% too narrow, which misses our bar of 15%, r²SCAN's 56%, TASK's 25% and those of G₀W₀ on r²SCAN 6%, while HISS's were 8% too wide, DD-PBE0's 9% and DD-RSH-CAM's 34%. A measured gap is an extrapolated onset, which leaves out the tail states that set these. HSE06's changes with composition were off by 18% of the measured changes (0.14 eV), within our bar of 50%. With no bar set, for InGaZnO₄ and Ga₂O₃ the root of DD-PBE0's ε∞ was 3 to 5% under the refractive index at 620 to 980 nm, and that ε∞ with the ions' part was 1 and 10% over the static permittivity. The masses and edges weren't checked.", "cell": 1, "structure_in_r²SCAN": {"cube's_side_Å": 12.9476, "positions_Å": ["Ga 3.313 11.105 1.143", "Ga 0.886 5.048 9.828", "Ga 12.229 5.865 7.207", "Ga 7.685 7.365 5.092", "Ga 9.029 6.439 7.761", "Ga 10.666 9.815 3.074", "Ga 2.410 9.418 3.648", "Ga 10.506 5.296 10.067", "Ga 4.152 0.901 10.648", "Ga 9.111 4.842 5.302", "Ga 10.337 8.524 9.934", "Ga 4.534 11.215 8.780", "Ga 5.416 7.890 3.008", "Ga 7.403 10.358 3.779", "Ga 9.927 10.797 7.955", "Ga 8.198 1.149 6.340", "Ga 2.131 1.084 0.058", "Ga 2.753 0.487 3.491", "Ga 9.106 10.116 12.423", "Ga 10.572 8.344 5.886", "Ga 0.972 1.844 9.566", "Ga 2.642 1.576 6.499", "Ga 10.043 1.825 1.456", "Ga 5.647 12.605 1.921", "Ga 6.790 11.295 6.997", "Ga 12.249 0.673 12.237", "Ga 5.072 9.018 6.051", "Ga 4.420 9.373 11.517", "Ga 4.705 5.740 6.482", "Ga 11.727 4.051 12.562", "Ga 7.249 2.031 11.006", "Ga 0.041 11.775 3.470", "Ga 2.056 8.790 0.301", "Ga 5.096 7.178 9.066", "Ga 5.295 2.599 4.984", "Ga 1.658 12.090 8.450", "Ga 9.789 11.752 5.299", "Ga 7.000 2.530 0.913", "Ga 7.820 0.865 3.606", "Ga 12.690 7.165 4.549", "Ga 12.212 12.720 6.309", "Ga 0.140 3.601 5.288", "Ga 11.929 11.239 10.659", "Ga 0.407 4.808 2.312", "Ga 10.718 1.991 4.452", "Ga 8.556 7.998 1.909", "Ga 4.218 2.543 2.244", "Ga 10.710 1.931 10.136", "Ga 7.581 8.881 8.172", "Ga 2.596 6.672 3.951", "Ga 1.862 11.516 11.305", "Ga 6.132 4.956 3.751", "Ga 8.506 3.253 8.245", "Ga 9.310 0.251 11.868", "Ga 9.141 4.812 0.476", "Ga 3.778 3.967 9.301", "Ga 2.012 5.012 6.670", "Ga 6.229 9.708 0.858", "Ga 2.392 11.227 5.897", "Ga 11.274 2.616 7.490", "Ga 3.570 5.727 1.421", "Ga 4.320 3.611 12.299", "Ga 5.490 1.428 7.963", "Ga 12.780 7.045 11.823", "Ga 6.415 11.820 11.530", "Ga 11.209 6.886 1.592", "Ga 7.128 5.164 10.235", "Ga 3.224 6.448 11.563", "Ga 0.178 1.922 2.246", "Ga 6.424 5.920 0.539", "Ga 7.369 7.887 11.193", "Ga 12.288 10.206 0.441", "O 10.596 12.333 7.136", "O 0.910 5.677 8.070", "O 5.556 1.418 1.426", "O 10.826 6.006 8.337", "O 9.559 2.181 7.008", "O 0.164 3.596 0.959", "O 9.570 6.738 5.751", "O 2.662 1.536 1.803", "O 8.179 9.643 0.979", "O 9.919 9.986 6.263", "O 10.883 10.348 12.194", "O 12.028 1.635 5.835", "O 7.757 5.649 4.243", "O 2.611 7.044 0.302", "O 4.996 5.977 2.703", "O 9.975 4.778 11.797", "O 11.135 12.892 10.836", "O 4.535 2.242 9.360", "O 7.424 4.426 1.087", "O 5.576 4.467 5.497", "O 5.257 10.742 10.490", "O 4.442 2.046 6.599", "O 3.520 9.785 5.275", "O 3.563 8.040 3.044", "O 12.223 6.181 2.974", "O 3.720 3.878 1.071", "O 3.169 5.916 5.466", "O 8.460 4.719 7.048", "O 8.331 1.900 2.213", "O 2.115 5.524 2.595", "O 5.976 9.702 2.704", "O 0.347 3.336 3.513", "O 9.270 10.897 3.678", "O 11.597 2.366 11.696", "O 0.579 5.495 5.351", "O 10.135 3.698 4.423", "O 3.585 4.798 7.700", "O 4.690 7.404 7.292", "O 0.194 8.583 0.001", "O 6.747 7.444 1.555", "O 7.472 3.432 9.829", "O 12.276 4.751 10.711", "O 3.006 11.050 7.724", "O 8.080 10.658 8.306", "O 2.764 0.065 5.399", "O 1.909 0.985 8.149", "O 6.225 8.953 12.107", "O 4.090 7.746 10.538", "O 8.273 8.490 3.710", "O 8.652 5.955 9.568", "O 6.576 10.194 5.447", "O 5.593 12.519 7.916", "O 1.034 0.892 11.157", "O 12.139 5.996 0.269", "O 6.001 0.535 10.836", "O 5.585 9.896 7.724", "O 2.518 9.740 11.637", "O 7.292 6.166 11.837", "O 6.667 8.034 9.520", "O 1.398 6.477 10.927", "O 11.398 7.293 10.661", "O 0.701 11.329 9.802", "O 8.966 1.225 10.302", "O 3.820 1.976 3.987", "O 11.375 8.596 4.229", "O 1.955 9.973 1.765", "O 5.798 3.294 3.147", "O 12.148 7.491 6.345", "O 11.644 11.914 4.725", "O 3.938 12.120 2.569", "O 6.933 1.681 5.012", "O 9.392 0.705 4.638", "O 6.077 3.156 12.147", "O 8.088 12.280 6.160", "O 4.739 5.856 12.853", "O 9.414 6.378 1.438", "O 5.771 7.630 4.835", "O 5.514 5.398 9.367", "O 3.487 4.664 11.005", "O 10.479 0.413 0.348", "O 8.272 11.628 11.694", "O 6.961 12.248 3.154", "O 3.448 1.947 11.965", "O 8.036 1.554 12.626", "O 11.890 4.094 6.641", "O 1.317 7.975 4.169", "O 10.376 3.579 1.040", "O 0.150 11.457 12.255", "O 9.435 8.294 8.350", "O 1.811 3.478 9.474", "O 1.717 3.162 6.191", "O 5.995 11.593 0.398", "O 10.505 8.620 1.643", "O 4.269 9.621 0.515", "O 0.394 0.877 0.730", "O 10.229 3.466 9.120", "O 8.954 8.749 11.186", "O 7.468 7.500 6.943", "O 12.043 10.786 2.195", "O 7.202 1.915 7.731", "O 12.170 1.722 8.857", "O 0.870 0.454 3.359", "O 10.938 10.238 9.418", "O 11.329 1.539 2.774", "O 3.248 12.363 9.996", "O 0.709 11.789 6.851", "O 1.437 10.860 4.269", "O 2.821 12.280 12.765"], "greatest_shear_stress_from_being_held_cubic_GPa": 1.8}, "network_in_r²SCAN": {"percent_of_atoms_by_their_number_of_bonds": {"Ga": {"4": 43, "5": 50, "6": 7}, "O": {"2": 1, "3": 89, "4": 10}}, "bonds'_quartiles_Å": {"Ga–O": [1.855, 1.889, 1.946]}, "percent_of_linked_polyhedra_that_share": {"a corner": 84, "an edge": 16, "a face": 0}, "radius_of_a_cell's_widest_void_to_the_nuclei_Å": 3.0, "Bragg_strength": 0.16, "percent_of_crystal-like_atoms": 1, "mean_Bader_charges_e": {"Ga": 1.98, "O": -1.32}}, "edge_states_in_HSE06": {"highest_filled": {"atoms_that_it_is_spread_over": 9, "percent_on": {"Ga": 5, "O": 95}}, "lowest_empty": {"atoms_that_it_is_spread_over": 165, "percent_on": {"Ga": 47, "O": 53}}}, "warnings_on_these_values": ["permittivities: soft_polar_mode"], "values": {"gap, in eV": {"r²SCAN": 2.5, "TASK": 3.73, "HSE06": 3.66, "HISS": 4.72, "DD-PBE0": 4.97, "DD-RSH-CAM": 5.74, "G₀W₀ on r²SCAN": 4.41}, "valence edge against a reference at the O atoms, in eV": {"r²SCAN": -10.31, "TASK": -10.87, "HSE06": -11.11, "HISS": -12.18, "DD-PBE0": -11.94, "DD-RSH-CAM": -12.69}, "conduction edge against a reference at the O atoms, in eV": {"r²SCAN": -7.8, "TASK": -7.14, "HSE06": -7.44, "HISS": -7.45, "DD-PBE0": -6.97, "DD-RSH-CAM": -6.94}, "electron's effective mass, in m₀": {"r²SCAN": 0.288, "TASK": 0.336, "HSE06": 0.301}, "optical permittivity ε∞": {"r²SCAN": 3.49, "DD-PBE0": 3.2}, "ions' part of the static permittivity": {"r²SCAN": 7.8}, "density, in g/cm³": {"r²SCAN": 5.16}, "mean Ga–O bond, in Å": {"r²SCAN": 1.916}, "mean number of bonds of Ga": {"r²SCAN": 4.64}, "mean number of bonds of O": {"r²SCAN": 3.09}}, "ageing_in_r²SCAN": {"trials": 396, "of_which_lowered_the_cell": 0, "lower_forms_taken": 0, "each_cell's_fall_in_energy_eV": [0.0], "like_trials_afterwards_at_random_sites": 24, "falls_of_over_0.04_eV_in_those": []}, "note_on_the_runs": "A run of the ageing, or of its test, holds dozens to hundreds of relaxations, of which only the longest gives the steps and atoms below. A figure in a warning there is one run's.", "run_times": ["anneals by molecular dynamics, and relaxations with a learned potential, and not DFT, 7 runs (180 atoms): 141 to 1,113 s each on one shared H100.", "r²SCAN relaxation of the atoms and the volume, in our DFT code (180 atoms): 12 s on one H200.", "r²SCAN relaxations that age the cell, in our DFT code, 2 runs (181 atoms): 55 to 1,211 s each on one H200.", "permittivities by perturbation theory, in r²SCAN and then DD-PBE0, in our DFT code (180 atoms): 191 s on one H200.", "single points in r²SCAN, TASK, HSE06, HISS, DD-PBE0, DD-RSH-CAM, with the search for lower states, in our DFT code (180 atoms): 204 s on one H200.", "G₀W₀ on r²SCAN, in our DFT code (180 atoms): 36 s on one H200.", "effective masses by perturbation theory, in r²SCAN, TASK and HSE06, in our DFT code (180 atoms): 22 s on one H200.", "r²SCAN relaxations that test the cell's ageing, in our DFT code (179 atoms): 76 s on one H200."]}